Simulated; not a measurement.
{"formula": "SrCd2Sb2", "space_group": "P-3m1", "property": "relaxed structure and ground state", "method": {"name": "B3LYP", "program": "dft", "in_general": "The crystal is relaxed with density functional theory in a plane-wave PAW code, using B3LYP, a hybrid functional that was fitted to molecules, with a fifth of exact exchange, with spin. DFT starts from a learned potential's guess (PET-MAD or PET-OMat) where that lies near the starting structure, and from the starting structure too where the guess goes far. A few collinear magnetic orders are tried wherever a moment survives, and the relaxation keeps the starting symmetry unless such an order lowers it. All this is at 0 K, for perfectly ordered crystals, without zero-point energy, spin–orbit coupling, a Hubbard U or long-range dispersion forces. Here r²SCAN relaxes each crystal first and searches its magnetic orders. B3LYP then relaxes it again on a coarser k-mesh, and its energy is corrected to the usual mesh by the change that r²SCAN shows between the two. In HSE06, where we tested it, that leaves an error of about 2 meV per atom in an insulator, and up to 20 in a metal. Where both functionals give a crystal no moments and a gap of over 0.15 eV, and r²SCAN shows that the coarser mesh displaces its structure, that is corrected in the same way."}, "values": {"volume_Å3_per_atom": 32.38, "density_g_per_cm3": 5.7, "band_gap_eV": 0.7, "least_direct_gap_eV": 0.76, "magnetic_order": "none"}, "structure": {"cell": {"a": 4.826, "c": 8.028}, "sites": [["Sr", "1a", 0, 0, 0], ["Cd", "2d", "1/3", "2/3", 0.3668], ["Sb", "2d", "1/3", "2/3", 0.7481]], "relaxed_in": "B3LYP", "starting_structure": "a measured one from the Crystallography Open Database", "before_relaxation": {"space_group": "P-3m1", "cell": {"a": 4.709, "c": 7.822}, "sites": [["Sr", "1a", 0, 0, 0], ["Cd", "2d", "1/3", "2/3", 0.3692], ["Sb", "2d", "1/3", "2/3", 0.7492]]}}, "measured": ["Measured at an unlisted temperature: a = 4.709 Å and c = 7.822 Å (Zeitschrift für Naturforschung B 33, 382, 1978; COD 7221362). The relaxed volume is 7.8% larger. In the measured cell, the relaxed fractional coordinates put every atom within 0.02 Å of its measured place."], "notes_on_the_results": {"notes": ["Relaxed SrCd₂Sb₂: space group P-3m1, 5 atoms in the primitive cell, 32.38 Å³ per atom, 5.70 g/cm³", "Neighbours: Sr has 6 Sb at 3.44 Å and 6 Cd at 4.05 Å. Cd has 4 Sb (3 at 2.93 and 1 at 3.06 Å), 3 Cd at 3.51 Å and 3 Sr at 4.05 Å. Sb has 4 Cd (3 at 2.93 and 1 at 3.06 Å) and 3 Sr at 3.44 Å.", "Elemental Sb couldn't be calculated in B3LYP, so there is no formation energy.", "Magnetism: no moments.", "r²SCAN had relaxed the crystal to 30.79 Å³ per atom.", "Band gap (B3LYP): 0.70 eV, indirect, from Γ to a point near k = (0, 0, 0.16). At their nearest, the two edges' k-points lie 0.13 Å⁻¹ apart. The least direct gap is 0.76 eV, at a point near k = (0, 0, 0.08). On this structure r²SCAN's gap is 0.26 eV, and its least direct gap is 0.32 eV. Here k is in the reciprocal axes of the conventional cell."]}, "run_times": {"this_calculation": ["r²SCAN single point, 6 runs (5 atoms): from 7 s (108 k-points, light settings) to 13 s (288 k-points) on 4 vCPUs (Intel Xeon), summing to 56 s.", "r²SCAN relaxation (5 atoms, 144 k-points, 4 steps): 10 s on 4 vCPUs (Intel Xeon).", "B3LYP relaxation (5 atoms, 75 k-points, 5 steps): 80 s on 16 vCPUs (Intel Xeon).", "r²SCAN single point with band energies, 5 runs (5 atoms, 196 k-points): from 7 s (bands at 13 k-points) to 19 s (bands at 125 k-points) on 4 vCPUs (Intel Xeon), summing to 48 s.", "B3LYP single point (5 atoms, 144 k-points): 11 s on 16 vCPUs (AMD EPYC).", "B3LYP single point with band energies, 4 runs (5 atoms, 144 k-points): from 37 s (bands at 14 k-points) to 88 s (bands at 15 k-points) on 16 vCPUs, summing to 3.7 min.", "Together these used 91 vCPU-minutes."]}}